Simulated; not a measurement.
{"material": "amorphous SiO₂/largely crystalline HfO₂ with an oxide layer of 75% Lu and 25% Ba", "family": "dipole layers between amorphous silica and largely crystalline hafnia", "design": {"dopant": "Lu", "codopant": "Ba", "share": 25}, "added_cations_1e14_per_cm2": {"Ba": 1.81, "Lu": 5.44}, "method": "Learned potentials made this structure. NEP89 quenched the two films, and PET-MAD relaxed them, and then, with every mass set to 25 u, melted the middle of the stack at 5000 K, held it at 3200 K for 4.5 ps, cooled it to 1400 K in 9 ps and then to 100 K, and relaxed it. r²SCAN at 500 eV (PAW, Γ point, dipole correction) then relaxed it for up to 12 steps, towards 0.12 eV/Å. Atoms tagged 0 stayed where the potentials put them, and those tagged 2 moved as one body. The undoped stacks' and crystalline oxides' values were calculated beforehand in the DFT code, with the same PAW files. A threshold shift is the vacuum step of a blank, which is the same stack with a layer of HfO₂, less this stack's.", "check_against_measurements": "This method missed its check: for six elements, differences between mean shifts were 0.32 V off, where 0.25 was allowed and predicting no change gives 0.44. That supports a large change's direction, and not its size. The other quantities are unchecked. No measured shift was compared for Ba. No measured shift was compared for Lu.", "limits": "There is no silicon channel, gate metal or fixed charge, and the layer was put at the interface by hand. The potentials have no explicit long-range electrostatics. PET-MAD's energies favour large dipoles more than r²SCAN's do, so it probably exaggerates differences between layers. The slab's free faces can set its gap. The melt's height is fixed by an assumed volume for each oxide, which the added thickness mostly repeats.", "note": "This is one small glass. Its step scatters from glass to glass by 0.6 to 1.2 V, depending on the layer, so only the mean of many is a prediction. A state's shares are as the DFT code divides it among the atoms, and another division would give other shares.", "zero_of_the_shifts": "The blank only adds HfO₂ to HfO₂, which should shift nothing, yet its vacuum step lies 0.26 ± 0.05 V from that of the stack with no layer, for an unknown cause. So the zero of these shifts is unsure by about that much, and those from the blank were mostly more negative than the measured ones.", "threshold_shift_of_all_cells_V": {"mean": -0.548, "standard_error": 0.073, "cells": 128, "mean_from_the_stack_with_no_layer": -0.284}, "r2SCAN": {"vacuum_step_hafnia_less_silica_eV": -1.821, "slab_gap_eV": 3.05, "highest_filled_state_shares": {"Si": 0.0, "O": 0.93, "Hf": 0.02, "Lu": 0.05, "Ba": 0.0}, "lowest_empty_state_shares": {"Si": 0.0, "O": 0.4, "Hf": 0.6, "Lu": 0.0, "Ba": 0.0}, "threshold_shift_V": 0.216, "largest_force_left_eV_per_angstrom": 0.062, "dopants": {"Ba": {"effective_coordination_number": 5.0, "oxygen_bond_angstrom": 2.707, "share_of_its_oxygens_on_Si": 0.75, "share_of_its_oxygens_on_Hf": 0.33}, "Lu": {"effective_coordination_number": 5.34, "oxygen_bond_angstrom": 2.206, "share_of_its_oxygens_on_Si": 0.44, "share_of_its_oxygens_on_Hf": 0.67}}, "Si_O_Si_bridges": 41, "oxygens_on_one_Si": 14, "O_O_bonds": 0}, "structure_from_the_learned_potentials": {"cell_angstrom": [10.5, 10.5, 29.0], "elements": "Si Si O O Si O O Si O Si Si Si O O O O Si Si O O O O Si O O O O O Si O Si O O O O O Si O Si O Si O O O O O O O O O Si O Si Si Si Si O Si O O O O O Si Si O O O O O O Si O Hf O Hf O O O O O O O O O Hf O Hf Hf O O O O O O Hf Hf O Hf Hf O O O O O O Hf Hf O Hf Hf Hf O O Hf O Hf O O Hf O Hf O O Hf Hf O Hf O O O O O O Hf O O O O Hf O Hf O O O Lu O O Ba O Lu O O Lu O Lu O O O Lu Lu Ba O", "tags": "0110000100011010001011010101101001010110101110000001011100011110110101012221211111212112122112121111211222211121222122222222121122211122112211111111111111111111111", "positions_angstrom": [[4.136, 7.156, 6.276], [9.366, 10.385, 12.949], [9.598, 9.705, 11.431], [8.192, 3.64, 8.594], [0.783, 10.255, 5.928], [3.46, 0.611, 8.96], [5.888, 6.121, 8.495], [4.57, 5.567, 12.656], [10.328, 5.417, 7.873], [1.398, 2.364, 6.422], [1.23, 7.497, 5.847], [6.059, 4.214, 14.86], [7.739, 7.843, 11.147], [1.045, 3.868, 5.998], [2.634, 2.972, 10.026], [9.166, 0.664, 8.793], [3.33, 0.616, 7.353], [4.938, 7.411, 8.891], [3.359, 6.567, 13.153], [4.761, 0.127, 6.813], [8.894, 9.174, 13.923], [6.644, 5.569, 15.506], [5.347, 4.935, 7.472], [5.867, 10.44, 10.928], [4.253, 4.158, 8.382], [5.444, 3.354, 16.131], [7.31, 9.97, 7.029], [1.128, 6.23, 9.922], [9.241, 8.196, 10.878], [4.71, 5.647, 6.157], [8.722, 3.672, 10.144], [0.608, 2.029, 7.802], [0.932, 1.259, 5.292], [1.139, 0.74, 10.059], [3.703, 7.352, 7.835], [4.257, 4.792, 11.2], [5.804, 9.42, 7.097], [5.14, 2.48, 10.218], [7.28, 2.394, 12.717], [8.168, 1.87, 6.648], [10.469, 1.516, 9.212], [9.794, 10.191, 6.524], [0.256, 0.547, 13.408], [7.718, 3.201, 11.348], [5.959, 6.397, 12.674], [0.265, 6.257, 5.404], [1.03, 7.616, 7.476], [5.348, 8.243, 6.029], [2.071, 10.156, 6.946], [5.714, 8.797, 8.601], [7.937, 3.423, 7.021], [10.006, 2.687, 10.195], [8.584, 0.428, 7.271], [2.642, 1.356, 10.153], [4.106, 3.72, 9.977], [0.157, 5.712, 11.208], [6.418, 3.913, 6.844], [10.377, 4.962, 6.311], [2.784, 7.264, 5.419], [4.421, 7.556, 10.404], [10.243, 7.222, 11.759], [9.274, 5.141, 10.525], [7.287, 3.423, 14.016], [0.256, 6.779, 8.642], [5.098, 1.247, 11.309], [4.764, 4.432, 13.868], [2.973, 2.084, 6.723], [9.724, 7.874, 9.317], [0.846, 8.879, 5.077], [0.831, 4.822, 12.286], [8.918, 4.305, 6.066], [5.116, 9.338, 15.087], [3.59, 0.238, 23.859], [10.21, 7.236, 22.396], [6.076, 1.987, 22.096], [8.619, 5.656, 19.714], [6.073, 5.486, 22.103], [4.813, 7.173, 20.355], [4.399, 2.03, 18.083], [6.988, 2.359, 18.836], [2.472, 10.395, 19.326], [3.455, 0.886, 11.487], [0.824, 8.985, 22.103], [10.087, 7.133, 20.281], [0.822, 5.487, 22.109], [9.973, 8.138, 15.4], [1.159, 7.2, 16.497], [2.297, 1.987, 23.488], [1.647, 0.122, 14.843], [8.838, 3.735, 23.864], [8.799, 1.992, 21.9], [7.727, 7.481, 19.276], [10.065, 0.299, 20.27], [3.552, 1.994, 21.904], [1.666, 2.336, 19.157], [10.209, 3.736, 22.392], [3.41, 1.738, 19.793], [0.002, 8.917, 18.472], [0.535, 3.749, 18.303], [8.714, 1.801, 19.688], [6.074, 8.986, 22.1], [2.602, 7.524, 19.163], [9.591, 3.723, 20.106], [3.55, 8.984, 21.907], [3.588, 3.736, 23.862], [8.796, 5.485, 21.907], [2.296, 5.485, 23.492], [0.818, 7.014, 18.445], [5.261, 8.898, 18.322], [8.953, 8.979, 19.779], [2.295, 8.985, 23.491], [0.813, 0.343, 18.053], [8.838, 0.239, 23.854], [8.837, 7.236, 23.866], [7.544, 8.985, 23.488], [1.713, 5.166, 19.201], [10.212, 0.237, 22.387], [6.397, 3.735, 23.913], [3.547, 5.485, 21.906], [7.546, 1.987, 23.484], [3.587, 7.235, 23.86], [4.962, 0.237, 22.389], [6.399, 0.238, 23.913], [1.147, 3.735, 23.919], [3.589, 5.674, 19.718], [7.544, 5.485, 23.49], [3.512, 9.559, 14.659], [5.663, 3.756, 18.188], [1.149, 0.237, 23.914], [1.147, 7.238, 23.923], [6.396, 7.237, 23.916], [0.166, 10.114, 16.206], [4.936, 7.838, 15.808], [1.234, 8.568, 14.207], [4.959, 3.736, 22.388], [8.798, 8.982, 21.905], [4.517, 3.75, 20.096], [2.323, 1.939, 14.419], [0.824, 1.988, 22.1], [4.959, 7.234, 22.39], [4.862, 0.291, 20.258], [3.92, 8.96, 19.738], [7.104, 5.089, 18.57], [2.277, 0.795, 16.772], [5.685, 0.015, 16.01], [6.388, 7.115, 17.437], [8.027, 7.937, 16.277], [4.54, 5.48, 17.992], [10.44, 3.9, 14.308], [5.743, 1.897, 12.655], [2.856, 7.454, 15.044], [5.988, 8.992, 13.751], [7.808, 10.452, 19.11], [5.906, 8.497, 11.654], [1.469, 3.784, 16.585], [7.381, 7.186, 14.257], [9.899, 1.931, 18.046], [9.874, 5.524, 18.136], [9.42, 6.489, 14.482], [3.19, 2.6, 16.112], [5.986, 0.386, 18.037], [2.114, 8.449, 11.6], [8.306, 1.158, 12.914]]}, "structure_after_r2SCAN": {"cell_angstrom": [10.5, 10.5, 29.0], "elements": "Si Si O O Si O O Si O Si Si Si O O O O Si Si O O O O Si O O O O O Si O Si O O O O O Si O Si O Si O O O O O O O O O Si O Si Si Si Si O Si O O O O O Si Si O O O O O O Si O Hf O Hf O O O O O O O O O Hf O Hf Hf O O O O O O Hf Hf O Hf Hf O O O O O O Hf Hf O Hf Hf Hf O O Hf O Hf O O Hf O Hf O O Hf Hf O Hf O O O O O O Hf O O O O Hf O Hf O O O Lu O O Ba O Lu O O Lu O Lu O O O Lu Lu Ba O", "tags": "0110000100011010001011010101101001010110101110000001011100011110110101012221211111212112122112121111211222211121222122222222121122211122112211111111111111111111111", "positions_angstrom": [[4.136, 7.156, 6.276], [9.539, 10.378, 12.845], [9.782, 9.685, 11.342], [8.192, 3.64, 8.594], [0.783, 10.255, 5.928], [3.46, 0.611, 8.96], [5.888, 6.121, 8.495], [4.714, 5.505, 12.533], [10.328, 5.417, 7.873], [1.398, 2.364, 6.422], [1.23, 7.497, 5.847], [6.311, 4.2, 14.661], [7.96, 7.785, 11.43], [1.045, 3.868, 5.998], [2.66, 2.95, 10.038], [9.166, 0.664, 8.793], [3.33, 0.616, 7.353], [4.938, 7.411, 8.891], [3.495, 6.478, 12.998], [4.761, 0.127, 6.813], [9.125, 9.154, 13.808], [6.889, 5.578, 15.236], [5.347, 4.935, 7.472], [5.925, 10.406, 10.837], [4.253, 4.158, 8.382], [5.81, 3.264, 15.908], [7.31, 9.97, 7.029], [1.218, 6.223, 9.838], [9.407, 8.149, 10.929], [4.71, 5.647, 6.157], [8.79, 3.684, 10.107], [0.608, 2.029, 7.802], [0.932, 1.259, 5.292], [1.162, 0.723, 10.054], [3.703, 7.352, 7.835], [4.356, 4.746, 11.115], [5.804, 9.42, 7.097], [5.173, 2.427, 10.158], [7.4, 2.329, 12.589], [8.168, 1.87, 6.648], [10.49, 1.492, 9.206], [9.794, 10.191, 6.524], [0.406, 0.605, 13.29], [7.742, 3.162, 11.228], [6.091, 6.33, 12.49], [0.265, 6.257, 5.404], [1.03, 7.616, 7.476], [5.348, 8.243, 6.029], [2.071, 10.156, 6.946], [5.714, 8.797, 8.601], [7.937, 3.423, 7.021], [10.063, 2.688, 10.175], [8.584, 0.428, 7.271], [2.662, 1.341, 10.165], [4.138, 3.667, 9.94], [0.324, 5.666, 11.154], [6.418, 3.913, 6.844], [10.377, 4.962, 6.311], [2.784, 7.264, 5.419], [4.452, 7.539, 10.4], [10.468, 7.185, 11.721], [9.38, 5.127, 10.548], [7.502, 3.387, 13.84], [0.256, 6.779, 8.642], [5.159, 1.206, 11.253], [4.952, 4.373, 13.746], [2.973, 2.084, 6.723], [9.699, 7.823, 9.332], [0.846, 8.879, 5.077], [1.084, 4.73, 12.123], [8.918, 4.305, 6.066], [5.308, 9.263, 14.863], [3.99, 0.016, 23.517], [10.61, 7.013, 22.053], [6.476, 1.764, 21.753], [9.019, 5.428, 19.371], [6.474, 5.263, 21.76], [5.21, 6.965, 20.025], [4.784, 1.833, 17.785], [7.38, 2.153, 18.56], [2.872, 10.179, 19.011], [3.52, 0.847, 11.464], [1.225, 8.762, 21.761], [10.49, 6.914, 19.951], [1.222, 5.264, 21.766], [10.217, 8.019, 15.212], [1.419, 7.04, 16.218], [2.697, 1.764, 23.145], [1.894, 0.021, 14.606], [9.238, 3.512, 23.522], [9.199, 1.769, 21.558], [8.114, 7.25, 18.977], [10.478, 0.091, 19.926], [3.952, 1.771, 21.561], [2.033, 2.125, 18.892], [10.61, 3.513, 22.05], [3.786, 1.512, 19.467], [0.382, 8.697, 18.159], [0.956, 3.55, 17.981], [9.122, 1.608, 19.357], [6.475, 8.762, 21.758], [3.027, 7.315, 18.774], [10.011, 3.512, 19.804], [3.95, 8.761, 21.564], [3.988, 3.513, 23.52], [9.196, 5.262, 21.565], [2.696, 5.262, 23.15], [1.206, 6.804, 18.162], [5.699, 8.729, 18.037], [9.324, 8.756, 19.432], [2.696, 8.762, 23.148], [1.175, 0.161, 17.793], [9.238, 0.016, 23.512], [9.237, 7.013, 23.523], [7.945, 8.762, 23.146], [2.102, 4.968, 18.908], [10.613, 0.014, 22.045], [6.797, 3.512, 23.571], [3.947, 5.262, 21.563], [7.947, 1.764, 23.142], [3.987, 7.012, 23.518], [5.363, 0.014, 22.047], [6.8, 0.015, 23.571], [1.547, 3.512, 23.577], [3.973, 5.475, 19.397], [7.945, 5.262, 23.148], [3.75, 9.479, 14.308], [6.053, 3.563, 17.943], [1.55, 0.014, 23.571], [1.547, 7.015, 23.581], [6.797, 7.014, 23.574], [0.45, 10.017, 15.99], [5.093, 7.804, 15.63], [1.449, 8.529, 13.978], [5.359, 3.513, 22.046], [9.199, 8.759, 21.563], [4.922, 3.548, 19.796], [2.608, 1.826, 14.137], [1.225, 1.765, 21.758], [5.36, 7.011, 22.047], [5.265, 0.082, 19.928], [4.322, 8.745, 19.399], [7.522, 4.865, 18.227], [2.62, 0.635, 16.486], [5.81, 0.005, 15.738], [6.71, 6.936, 17.122], [8.291, 7.862, 16.036], [4.944, 5.287, 17.708], [10.891, 3.432, 13.998], [5.858, 1.828, 12.589], [3.072, 7.382, 14.832], [6.254, 8.922, 13.59], [8.243, 10.258, 18.754], [6.035, 8.461, 11.545], [1.934, 3.594, 16.307], [7.711, 7.137, 13.879], [10.285, 1.773, 17.717], [10.274, 5.3, 17.81], [9.693, 6.429, 14.239], [3.638, 2.392, 15.792], [6.384, 0.213, 17.742], [2.254, 8.494, 11.455], [8.443, 1.108, 12.762]]}, "run_times": ["melt and quench of 2 cells with the learned potential PET-MAD, 64 runs (163 atoms): 1,997 to 6,034 s each on 4 vCPUs (AMD EPYC, Intel Xeon).", "r²SCAN relaxation, 128 runs (163 atoms): 150 to 2,032 s each on 16 vCPUs (AMD EPYC, Intel Xeon).", "HSE06 single point, 4 runs (163 atoms): 460 to 1,134 s each on 16 vCPUs (AMD EPYC, Intel Xeon)."]}